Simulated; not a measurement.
{"formula": "MgGaF5", "space_group": "C222_1", "property": "phonon spectrum", "method": {"name": "harmonic phonons by finite displacements in r²SCAN", "program": "The DFT code for the forces and phonopy 4.13 for the interpolation, with our own scripts for the force constants and sums", "known_error": "In our tests of r²SCAN on insulators without moments, the highest optical frequency at Γ, without any longitudinal shift, was typically 1.3% from the measured one (91 crystals) and the entropy at 298 K 1.2% (62), with nine in ten within about 6 and 4%, but one soft polar mode was 30% too low."}, "notes": ["The force constants are from frozen waves at 13 distinct wavevectors, on a superlattice that is at least 13 Å across.", "The LO–TO splitting is from Born charges and ε∞ found by perturbation theory with r²SCAN.", "The optical frequencies at Γ are without the shift of the longitudinal modes.", "The sums over the modes are given whether or not the crystal survives to each temperature, and leave out anharmonicity and thermal expansion.", "An instability between the calculated wavevectors could be missed, as could a weak one to a uniform strain.", "The Debye temperature is that of a Debye spectrum with the same mean frequency, and can lie far from the usual one, which rests on the sound waves.", "The dispersion's lines are in the reciprocal axes of the conventional cell, and run from Γ up to the wave that doubles the primitive cell. A point with * is interpolated, which is least sure for the lowest branches, and can make a real mode imaginary. At ζ = 0 the longitudinal modes have their shift for that direction.", "Wavevectors q are in the reciprocal axes of the conventional cell. After ≡ comes the shortest equivalent one.", "The remaining notes are on the crystal's structure and ground state.", "The gap of a halide in r²SCAN is typically 25 to 35% too narrow, by our tests."], "structure": {"cell": {"a": 4.744, "b": 14.141, "c": 4.575}, "sites": [["Mg", "4b", 0, 0.1887, 0.25], ["Ga", "4b", 0, 0.4083, 0.25], ["F", "4a", 0.6626, 0, 0], ["F", "8c", 0.1716, 0.3026, 0.0338], ["F", "8c", 0.1953, 0.1018, 0.9973]], "relaxed_in": "r²SCAN", "starting_structure": "a calculated one, made by putting other elements into a structure from the Materials Project or the Crystallography Open Database and relaxing it with the learned potential PET-OMat"}, "values": {"has_imaginary_modes": false, "highest_frequency_cm-1": 664, "optical_frequencies_at_gamma_cm-1": [116, 132, 137, 154, 171, 187, 205, 209, 217, 225, 230, 239, 243, 259, 262, 278, 285, 292, 324, 336, 337, 344, 345, 369, 371, 380, 406, 407, 414, 420, 430, 448, 449, 492, 523, 586, 589, 594, 620], "highest_longitudinal_frequency_at_gamma_cm-1": 664, "frequencies_at_zone_boundary_cm-1": {"q = (1, 0, 0) ≡ (0, 1, 0)": [59, 81, 83, 98, 122, 126, 157, 169, 180, 191, 193, 208, 214, 219, 255, 256, 268, 281, 289, 301, 308, 319, 336, 344, 345, 367, 368, 373, 374, 396, 402, 414, 418, 436, 454, 492, 508, 586, 586, 590, 613, 619], "q = (1/2, 1/2, 0)": [91, 100, 124, 128, 130, 139, 150, 155, 177, 192, 196, 219, 221, 240, 252, 254, 264, 268, 273, 289, 308, 312, 319, 324, 342, 345, 352, 353, 376, 378, 418, 444, 446, 461, 462, 470, 496, 496, 599, 615, 623, 637], "q = (1, 0, 1/2) ≡ (0, 1, 1/2)": [103, 103, 112, 112, 140, 140, 174, 174, 182, 182, 191, 191, 221, 221, 255, 255, 262, 262, 293, 293, 311, 311, 333, 333, 348, 348, 355, 355, 377, 377, 423, 423, 450, 450, 459, 459, 499, 499, 613, 613, 621, 621], "q = (1/2, 1/2, 1/2)": [103, 103, 118, 118, 146, 146, 158, 158, 178, 178, 182, 182, 216, 216, 246, 246, 252, 252, 282, 282, 319, 319, 334, 334, 360, 360, 372, 372, 386, 386, 412, 412, 459, 459, 479, 479, 499, 499, 587, 587, 612, 612], "q = (0, 0, 1/2)": [105, 105, 122, 122, 147, 147, 169, 169, 173, 173, 188, 188, 226, 226, 259, 259, 268, 268, 278, 278, 310, 310, 318, 318, 340, 340, 360, 360, 393, 393, 430, 430, 438, 438, 463, 463, 498, 498, 602, 602, 637, 637]}, "dispersion_cm-1": {"(ζ, 0, 0)": {"ζ = 0": [0, 0, 0, 116, 132, 138, 155, 171, 187, 205, 217, 224, 230, 239, 239, 243, 259, 262, 285, 288, 292, 324, 336, 337, 344, 362, 369, 379, 380, 407, 414, 420, 422, 448, 449, 469, 492, 523, 586, 594, 620, 663], "ζ = 1/2": [94, 105, 111, 127, 132, 134, 154, 168, 173, 195, 196, 208, 231, 236, 249, 258, 263, 265, 274, 289, 308, 310, 319, 326, 345, 346, 348, 353, 372, 385, 415, 439, 452, 459, 462, 473, 495, 496, 602, 609, 632, 633], "ζ = 1": [59, 81, 83, 98, 122, 126, 157, 169, 180, 191, 193, 208, 214, 219, 255, 256, 268, 281, 289, 301, 308, 319, 336, 344, 345, 367, 368, 373, 374, 396, 402, 414, 418, 436, 454, 492, 508, 586, 586, 590, 613, 619]}, "(0, ζ, 0)": {"ζ = 0": [0, 0, 0, 116, 132, 137, 160, 171, 187, 205, 209, 217, 225, 230, 243, 258, 262, 278, 285, 286, 292, 326, 337, 337, 344, 345, 369, 371, 380, 406, 414, 420, 430, 440, 448, 492, 495, 586, 589, 594, 605, 622], "ζ = 1/2": [36, 44, 71, 103, 124, 130, 163, 176, 188, 194, 199, 208, 221, 222, 250, 263, 264, 276, 280, 296, 306, 321, 338, 340, 344, 355, 368, 369, 385, 391, 417, 422, 423, 430, 453, 492, 502, 586, 589, 590, 609, 621], "ζ = 1": [59, 81, 83, 98, 122, 126, 157, 169, 180, 191, 193, 208, 214, 219, 255, 256, 268, 281, 289, 301, 308, 319, 336, 344, 345, 367, 368, 373, 374, 396, 402, 414, 418, 436, 454, 492, 508, 586, 586, 590, 613, 619]}, "(0, 0, ζ)": {"ζ = 0": [0, 0, 0, 116, 132, 137, 155, 173, 187, 209, 217, 225, 230, 239, 242, 243, 259, 278, 280, 285, 298, 324, 336, 344, 345, 355, 369, 371, 382, 406, 407, 420, 430, 434, 448, 449, 523, 525, 589, 594, 620, 664], "ζ = 1/4*": [68, 72, 101, 112, 137, 144, 157, 165, 179, 194, 203, 213, 220, 225, 248, 259, 267, 270, 274, 297, 299, 315, 326, 332, 342, 355, 359, 377, 384, 394, 408, 418, 439, 444, 456, 456, 510, 514, 596, 599, 622, 656], "ζ = 1/2": [105, 105, 122, 122, 147, 147, 169, 169, 173, 173, 188, 188, 226, 226, 259, 259, 268, 268, 278, 278, 310, 310, 318, 318, 340, 340, 360, 360, 393, 393, 430, 430, 438, 438, 463, 463, 498, 498, 602, 602, 637, 637]}}, "density_of_states": {"bin_width_cm-1": 40, "percent_of_modes": [0, 1, 7, 8, 10, 7, 10, 9, 9, 9, 7, 6, 5, 1, 3, 5, 1]}, "mean_frequency_cm-1": 319, "mean_frequency_by_element_cm-1": {"Mg": 335, "Ga": 256, "F": 329}, "debye_temperature_of_the_mean_frequency_K": 613, "widest_gap_cm-1": 0, "zero_point_energy_meV_per_atom": 59.4, "vibrational_free_energy_meV_per_atom": {"50 K": 59, "100 K": 58, "200 K": 49, "298 K": 32, "600 K": -57, "1000 K": -231}, "vibrational_entropy_J_per_K_mol_atoms": {"50 K": 0.9, "100 K": 4.3, "200 K": 12.7, "298 K": 20.0, "600 K": 35.5, "1000 K": 47.8}, "isochoric_heat_capacity_J_per_K_mol_atoms": {"50 K": 2.4, "100 K": 8.0, "200 K": 16.3, "298 K": 20.1, "600 K": 23.5, "1000 K": 24.4}, "isochoric_specific_heat_at_298_K_J_per_g_K": 0.745, "mean_on_site_force_constant_N_per_m": {"Mg": 182, "Ga": 373, "F": 146}, "rms_displacement_along_one_axis_at_298_K_Å": {"Mg": 0.079, "Ga": 0.073, "F": 0.095}, "rms_displacement_along_one_axis_at_0_K_Å": {"Mg": 0.05, "Ga": 0.038, "F": 0.059}, "rms_displacement_by_axis_at_298_K_Å": {"Mg": {"a": 0.079, "b": 0.081, "c": 0.078}, "Ga": {"a": 0.079, "b": 0.07, "c": 0.071}, "F": {"a": 0.096, "b": 0.092, "c": 0.096}}}, "ground_state": {"method": "r²SCAN", "program": "dft", "energy_above_hull_meV_per_atom": 17, "magnetic_order": "none"}, "notes_on_the_results": {"notes": ["The zone's boundary is listed only where a wave doubles the cell. The softest mode there has 50% of its kinetic energy on F, 36% on Ga and 14% on Mg, and moves the atoms mostly along a.", "The spectrum has no gap wider than 6 cm⁻¹."]}, "run_times": {"this_property": ["r²SCAN single point, 25 runs (14 atoms, 128 k-points): 25 to 40 s each on 4 vCPUs (Intel Xeon), summing to 14 min.", "r²SCAN single point, 206 runs: from 5 s (28 atoms, 64 k-points) to 2.5 min (112 atoms, 16 k-points) on 16 vCPUs, summing to 2.9 h.", "r²SCAN DFPT permittivity and Born charges with their ground state (14 atoms, 75 k-points, further k-points of its own for the field's response): 9 s on 16 vCPUs (AMD EPYC).", "phonopy, phonon spectrum and thermal properties from given force constants (14 atoms): 12 s on 4 vCPUs (Intel Xeon).", "phonopy, phonon density of states from given force constants (14 atoms): 6 s on 4 vCPUs (Intel Xeon).", "phonopy, phonon dispersion from given force constants (14 atoms): 2 s on 4 vCPUs (Intel Xeon).", "Together these used 47 vCPU-hours."]}}